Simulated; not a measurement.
{"formula": "Sr2Bi2O5", "space_group": "Pnma", "property": "relaxed structure and ground state", "method": {"name": "optB88-vdW", "program": "VASP 6.6.1", "in_general": "The crystal is relaxed with density functional theory in VASP, a plane-wave PAW code, using optB88-vdW, a nonlocal van der Waals functional, with spin. DFT starts from a learned potential's guess (PET-MAD or PET-OMat) where that lies near the starting structure, and from the starting structure too where the guess goes far. A few collinear magnetic orders are tried wherever a moment survives, and the relaxation keeps the starting symmetry unless such an order lowers it. All this is at 0 K, for perfectly ordered crystals, without zero-point energy, spin–orbit coupling or a Hubbard U. VASP gives the energies, forces and stresses, and our own optimiser moves the atoms and the cell, with the stress corrected for the finite cutoff.", "caveats": ["Spin–orbit coupling, which is left out, may narrow this gap. In our tests on 266 insulators with bismuth, pooled over methods from PBE and r²SCAN to hybrids and G₀W₀, it took 0.45 eV off the gap in the median, and up to 1.7.", "It has also been described in Cmcm. This is the ordered structure in its subgroup Pnma."]}, "structure": {"cell": {"a": 14.395, "b": 6.216, "c": 7.668}, "sites": [["Sr", "4c", 0.0523, 0.25, 0.1231], ["Sr", "4c", 0.0657, 0.25, 0.6267], ["Bi", "4c", 0.3075, 0.25, 0.3664], ["Bi", "4c", 0.3149, 0.25, 0.8847], ["O", "4c", 0.2537, 0.25, 0.6275], ["O", "8d", 0.0866, 0.5081, 0.3672], ["O", "8d", 0.0931, 0.5092, 0.8821]], "relaxed_in": "optB88-vdW", "starting_structure": "a calculated one from the Materials Project", "before_relaxation": {"space_group": "Pnma", "cell": {"a": 14.326, "b": 6.208, "c": 7.675}, "sites": [["Sr", "4c", 0.0527, 0.25, 0.123], ["Sr", "4c", 0.0654, 0.25, 0.6266], ["Bi", "4c", 0.3068, 0.25, 0.3675], ["Bi", "4c", 0.314, 0.25, 0.884], ["O", "4c", 0.2551, 0.25, 0.6278], ["O", "8d", 0.0874, 0.5091, 0.3671], ["O", "8d", 0.0938, 0.5101, 0.882]]}}, "values": {"volume_Å3_per_atom": 19.06, "density_g_per_cm3": 6.52, "formation_energy_eV_per_atom": -2.186, "band_gap_eV": 2.28, "least_direct_gap_eV": 2.32, "magnetic_order": "none"}, "notes_on_the_results": {"notes": ["Relaxed Sr₂Bi₂O₅: space group Pnma, 36 atoms in the primitive cell, 19.06 Å³ per atom, 6.52 g/cm³", "Neighbours: Sr1 has 6 O (2 at 2.51, 2 at 2.52 and 2 at 2.57 Å) [distorted SrO₆ trigonal prism]. Sr2 has 7 O (4 at 2.57, 2 at 2.66 and 1 at 2.71 Å). Bi1 and Bi2 have 3 O at 2.07 to 2.16 Å [BiO₃ trigonal pyramid]. O1 has 2 Bi at 2.15 and 2.16 Å (135° apart) and 1 Sr at 2.71 Å. O2 and O3 have 1 Bi at 2.07 Å and 3 Sr at 2.51 to 2.66 Å. The shortest Sr–Bi distance is 3.53 Å, Bi–Bi 3.58 Å and Sr–Sr 3.81 Å.", "Formation energy: −2.186 eV per atom, from fcc Sr (space group Fm-3m), rhombohedral Bi (space group R-3m) and O₂ molecules.", "Magnetism: no moments survive from a start with parallel spins.", "Band gap (optB88-vdW): 2.28 eV, indirect, from Γ to a point near k = (0, 0.27, 0). At their nearest, the two edges' k-points lie 0.27 Å⁻¹ apart. The least direct gap is 2.32 eV, at a point near k = (0, 0.2, 0). Spin–orbit coupling, which is left out, may narrow this gap. In our tests on 266 insulators with bismuth, pooled over methods from PBE and r²SCAN to hybrids and G₀W₀, it took 0.45 eV off the gap in the median, and up to 1.7. Here k is in the reciprocal axes of the conventional cell."]}, "run_times": {"this_calculation": ["The learned potential PET-MAD, first guess at the structure, which DFT may not use (36 atoms): 17 s on 4 vCPUs (Intel Xeon).", "VASP, optB88-vdW single point, 2 runs (36 atoms): 4.0 min (8 k-points, spin-polarised, light settings) and 7.0 min (36 k-points) on 32 vCPUs.", "The learned potential PET-OMat, finite-difference Hessian to precondition DFT's relaxation (36 atoms): 11 s on 4 vCPUs (Intel Xeon).", "VASP, optB88-vdW relaxation (36 atoms, 8 k-points, 4 steps): 8.1 min on 32 vCPUs (Intel Xeon).", "VASP, optB88-vdW single point with band energies (36 atoms, 18 k-points, bands at 56 k-points): 18 min on 32 vCPUs (AMD EPYC).", "Together these used 20 vCPU-hours."]}}